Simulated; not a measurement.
{"formula": "Mn3Ni3Sn2", "space_group": "R3m", "property": "altermagnetism and spin splitting", "method": {"name": "r²SCAN", "program": "dft", "known_error": "Its classing of a given order agreed with a second analysis for all 137 antiferromagnets in our tests, so it is as sure as the calculated order and structure."}, "notes": ["The values leave out spin–orbit coupling.", "The remaining notes are on the crystal's structure and ground state.", "r²SCAN can give a metal moments that are too large, or that the real one lacks, and can choose the wrong order.", "r²SCAN's large moments on Mn made several metals' volumes over 5% too large in our tests."], "structure": {"cell": {"a": 4.32, "c": 21.105}, "sites": [["Mn", "3a", 0, 0, 0], ["Mn", "3a", 0, 0, 0.1299], ["Mn", "3a", 0, 0, 0.5059], ["Ni", "3a", 0, 0, 0.383], ["Ni", "3a", 0, 0, 0.624], ["Ni", "3a", 0, 0, 0.8745], ["Sn", "3a", 0, 0, 0.2579], ["Sn", "3a", 0, 0, 0.7474]], "relaxed_in": "r²SCAN", "starting_structure": "a calculated one from the Alexandria database"}, "values": {"is_altermagnet": false, "largest_spin_moment_within_a_sphere_μB": 3.9}, "ground_state": {"method": "r²SCAN", "program": "dft", "energy_above_hull_meV_per_atom": 45, "magnetic_order": "antiferromagnetic"}, "notes_on_the_results": {"notes": ["In the calculated order, spins are opposed in all of the Mn2–Mn3 pairs at 2.65 Å and in all of the Mn1–Mn2 pairs at 2.74 Å. An element's sites are numbered as they come in the structure. The real crystal's pattern can be another.", "It isn't an altermagnet, since a translation takes one spin's atoms to the other's, which makes the two spins' bands the same at every k-point. None of the orders that were searched is one."]}}